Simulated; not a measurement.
{"formula": "PbMgIn2Br6", "space_group": "R3", "property": "refractive index and optical absorption", "method": {"name": "r²SCAN+rVV10 by independent particles, moved to HSE06's gap, without excitons, local fields, phonons or spin–orbit coupling", "program": "dft", "known_error": "In our tests on 54 crystals with direct gaps over 1.2 eV, it missed the refractive index measured below the gap by 3% on average, while Abbe numbers were about a quarter too high, and absorption near the edge was often only half the measured."}, "notes": ["If p, d or f levels of Pb form a band edge, spin–orbit coupling mixes them, which can brighten a weak or forbidden transition, though not one that parity forbids, and can shrink the spread between polarisations.", "The onsets share the error of HSE06's gap. In our tests on ten halides of Tl or Pb, HSE06 without spin–orbit coupling missed the measured gap by 0.3 eV on average, either way.", "In our tests on five halides of Tl or Pb, HSE06's gap with the coupling was 0.4 to 1.0 eV narrower than the measured one.", "Coordinates of k are in the reciprocal axes of the conventional cell.", "The remaining notes are on the crystal's structure and ground state.", "Without spin–orbit coupling, the gap in r²SCAN+rVV10 of a halide of Tl or Pb is typically about 10% too narrow.", "With spin–orbit coupling a gap in r²SCAN+rVV10 is usually too narrow, so it needn't be nearer the real one than the gap without."], "caution": "Some of these results are doubtful; see the notes after them.", "structure": {"cell": {"a": 7.846, "c": 18.437}, "sites": [["Pb", "3a", 0, 0, 0], ["Mg", "3a", 0, 0, 0.4986], ["In", "3a", 0, 0, 0.2717], ["In", "3a", 0, 0, 0.7713], ["Br", "9b", 0.017, 0.424, 0.2408], ["Br", "9b", 0.094, 0.7242, 0.0771]], "relaxed_in": "r²SCAN+rVV10", "starting_structure": "a calculated one from the Alexandria database"}, "values": {"refractive_index_at_long_wavelengths": 2.14, "electronic_permittivity": 4.57, "refractive_index_at_589_nm": 2.25, "refractive_index_at_589_nm_by_polarisation": {"across c": 2.27, "along c": 2.2}, "birefringence_at_long_wavelengths": 0.063, "birefringence_at_589_nm": 0.072, "abbe_number": 14, "onset_of_direct_absorption_at_1_per_μm_eV": 3.59, "onset_above_band_gap_eV": 0.12, "onset_of_direct_absorption_at_10_per_μm_eV": 3.94, "direct_absorption_at_589_nm_per_μm": 0, "efficiency_of_an_ideal_solar_cell_0.5_μm_thick_by_direct_absorption_percent": 0.9}, "ground_state": {"method": "r²SCAN+rVV10", "program": "dft", "energy_above_hull_meV_per_atom": 67, "magnetic_order": "none"}, "notes_on_the_results": {"notes": ["Every transition is moved up by 0.44 eV, which makes the least direct gap 3.51 eV, as in HSE06. The band gap in HSE06 is 3.47 eV, and without phonons nothing is absorbed between the two.", "The transition across r²SCAN+rVV10's least direct gap, at the zone-boundary point k = (0, 0, 1.5), is weak: its Kane energy 2|p|²/m is 0.48 eV, as a mean over polarisations (0.00 across c and 1.4 along c). The first transition at that point whose mean Kane energy is 1 eV or more lies 0.68 eV higher.", "Some polarisation reaches 1 per μm at 3.52 eV, and at 3.68 eV all of them do, a spread of 0.16 eV. By axis, it is first reached at 3.68 eV across c and 3.52 eV along c.", "Up to 11 eV, the mean ε₂, smoothed by 0.1 eV, has peaks of 11 at 5.5 eV and 3.9 at 9.9 eV.", "Spin–orbit coupling, which is left out, narrows the least direct gap by 0.34 eV, and may move the onsets by as much. A solar cell's efficiency could be far from this one."]}, "run_times": {"this_property": ["HSE06 single point with band energies (10 atoms, 16 k-points, bands at 2 k-points): 15 s on 16 vCPUs (Intel Xeon).", "r²SCAN+rVV10 single point with independent-particle optics (10 atoms, 4×4×4 k-mesh, 103 bands, k·p interpolation between the k-points): 57 s on 4 vCPUs (Intel Xeon).", "r²SCAN+rVV10 single point with independent-particle optics (10 atoms, 4×4×4 k-mesh, 1 k-point for the optics, 24 empty bands): 45 s on 4 vCPUs (Intel Xeon).", "Together these used 11 vCPU-minutes."]}}